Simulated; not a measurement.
{"formula": "LaCuSb2", "space_group": "P4/nmm", "property": "relaxed structure and formation energy", "method": {"name": "r²SCAN+rVV10", "program": "dft", "known_error": "On compounds with a large volume per atom in our tests, it missed measured formation enthalpies by 0.06 eV per atom and volumes by 1.7% on average."}, "notes": ["A learned potential took the relaxation's first steps, and DFT finished it. No distortion of lower symmetry was looked for, except any that an order of spins or orbitals brings, so the crystal may be unstable against one.", "The values with spin–orbit coupling rest on a further run, with no atom moved. All the others leave it out.", "The hull is built from a list of measured and predicted phases of these elements, in the same method. Most of those were relaxed by a learned potential and then loosely by DFT, which in a few left the potential's cell as it was.", "In our tests the cohesive energies of 22 transition metals missed by 0.4 eV per atom on average, and a compound carries its elements' errors in proportion.", "The states at the Fermi level are averaged over about 0.1 eV.", "A label such as Sb1 counts that element's sites, in the structure's order.", "The formation energy is relative to double hcp La, fcc Cu and rhombohedral Sb.", "Our list of phases has no other structure of this formula, so none was compared."], "values": {"formation_energy_eV_per_atom": -0.844, "energy_above_hull_meV_per_atom": 0, "cohesive_energy_eV_per_atom": 4.33, "band_gap_eV": 0.0, "states_at_fermi_level_per_eV_per_atom": 0.36, "unenhanced_sommerfeld_coefficient_mJ_per_K2_per_mol_of_atoms": 0.85, "density_g_per_cm3": 7.49, "volume_Å3_per_atom": 24.73, "magnetic_order": "none", "formation_energy_with_spin_orbit_eV_per_atom": -0.846, "band_gap_with_spin_orbit_eV": 0.0, "states_at_fermi_level_with_spin_orbit_per_eV_per_atom": 0.36, "dimensions_of_bonding": 3, "is_polar": false, "nearest_neighbours_Å": {"Cu–Sb": 2.65, "Sb–Sb": 3.09, "La–Sb": 3.28}, "neighbours": {"La": "8 Sb (4 at 3.28 and 4 at 3.39 Å) and 4 Cu at 3.39 Å", "Cu": "4 Sb at 2.65 Å, 4 Cu at 3.09 Å and 4 La at 3.39 Å", "Sb1": "4 Sb at 3.09 Å and 4 La at 3.39 Å", "Sb2": "4 Cu at 2.65 Å and 4 La at 3.28 Å"}, "lowest_mixture_of_other_formulas": [{"formula": "La4Cu3Sb8", "space_group": "I-42m", "share_of_atoms": 0.938, "formation_energy_eV_per_atom": -0.885, "structure_is_from": "the Materials Project"}, {"formula": "Cu", "share_of_atoms": 0.062}], "energy_above_that_mixture_meV_per_atom": -14}, "measured": ["The measured Debye temperature is 231 K, with a measured composition of LaCu₀.₉₇Sb₂, from the low-temperature heat capacity, on a single crystal (Kim et al., arXiv:2410.14909, 2024).", "The measured superconducting critical temperature is 1 K, by resistivity, magnetisation and heat capacity, on a single crystal (Akiba and Kobayashi, arXiv:2305.15619, 2023).", "The measured Sommerfeld coefficient is 4.65 mJ/K² per mole of formula units, by relaxation calorimetry, on a single crystal (Akiba and Kobayashi, arXiv:2305.15619, 2023).", "Measured: Sommerfeld coefficient 1.16 mJ/(K² mol of atoms) (by relaxation calorimetry, on a single crystal)."], "structure": {"origin_choice": 2, "cell": {"a": 4.365, "c": 10.387}, "sites": [["La", "2c", 0.25, 0.25, 0.2501], ["Cu", "2a", 0.75, 0.25, 0], ["Sb", "2b", 0.75, 0.25, 0.5], ["Sb", "2c", 0.25, 0.25, 0.856]], "relaxed_in": "r²SCAN+rVV10", "before_relaxation": {"source": "a calculated one from the Materials Project", "space_group": "P4/nmm", "origin_choice": 2, "cell": {"a": 4.397, "c": 10.379}, "sites": [["La", "2c", 0.25, 0.25, 0.2507], ["Cu", "2a", 0.75, 0.25, 0], ["Sb", "2b", 0.75, 0.25, 0.5], ["Sb", "2c", 0.25, 0.25, 0.8566]]}}, "notes_on_the_results": {"notes": ["The relaxed crystal is itself among the listed phases, one from the Materials Project, and the Materials Project or the COD lists a sample in its space group.", "No lower state came from starting with parallel spins."]}, "run_times": {"relaxation_and_ground_state": ["r²SCAN+rVV10 single point, 5 runs (8 atoms): from 7 s (192 k-points, light settings) to 34 s (192 k-points, spin-polarised, light settings) on 4 vCPUs (AMD EPYC), summing to 97 s.", "r²SCAN+rVV10 relaxation (8 atoms, 196 k-points, 6 steps): 28 s on 16 vCPUs (AMD EPYC).", "r²SCAN+rVV10 single point with band energies (8 atoms, 256 k-points, bands at 115 k-points): 13 s on 16 vCPUs (Intel Xeon).", "r²SCAN+rVV10 single point with density of states (8 atoms, 147 k-points, 1,176-point k-mesh for the density of states): 12 s on 16 vCPUs (Intel Xeon).", "r²SCAN+rVV10+SOC single point with density of states (8 atoms, 147 k-points, 1,176-point k-mesh for the density of states): 2.0 min on 16 vCPUs (Intel Xeon).", "Together these used 52 vCPU-minutes."]}}